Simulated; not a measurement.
{"formula": "Mg2TiO4", "space_group": "Fd-3m", "property": "electric field gradients and quadrupole couplings", "method": {"name": "r²SCAN", "program": "dft", "known_error": "In our tests on 74 crystals, 83 quadrupole couplings of various elements lay typically 10% from the measured ones, and within 25% four times in five, though small ones can be far off."}, "notes": ["The gradients are for atoms at rest. Vzz is the tensor's principal value of largest size. A coupling is the size of eQVzz/h, for the isotope's tabulated quadrupole moment Q (Stone, IAEA, INDC(NDS)-0833, 2021).", "The remaining notes are on the crystal's structure and ground state.", "In a wide-gap oxide of Ti, V, Nb, Ta, Mo or W, the gap in r²SCAN is typically 0 to 15% below the measured edge of absorption, by our tests."], "structure": {"origin_choice": 2, "cell": {"a": 8.378}, "sites": [["Mg", "16c", 0, 0, 0], ["Ti", "8b", 0.375, 0.375, 0.375], ["O", "32e", 0.2482, 0.2482, 0.2482]], "relaxed_in": "r²SCAN", "starting_structure": "a calculated one from the Open Quantum Materials Database"}, "values": {"sites": {"Mg": {"Vzz_1e21_V_per_m2": 0.28, "asymmetry": 0.0, "Vzz_axis": "along ⟨111⟩", "isotope": "25Mg", "quadrupole_coupling_size_MHz": 1.36, "highest_NQR_line_MHz": 0.409}, "Ti": {"Vzz_1e21_V_per_m2": 0.0}, "O": {"Vzz_1e21_V_per_m2": 2.45, "asymmetry": 0.0, "isotope": "17O", "quadrupole_coupling_size_MHz": 1.52, "highest_NQR_line_MHz": 0.455}}}, "ground_state": {"method": "r²SCAN", "program": "dft", "energy_above_hull_meV_per_atom": 0, "magnetic_order": "none"}, "notes_on_the_results": {"notes": ["Among the atoms of Mg, Vzz lies along 4 different directions."]}, "run_times": {"this_property": ["r²SCAN single point with electric field gradients (14 atoms, 7×7×7 k-mesh): 3 s on 4 vCPUs (AMD EPYC)."]}}